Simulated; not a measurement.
{"formula": "BaPd(IO3)4", "space_group": "P1", "property": "the gap's shift by zero-point motion and by warming, and its slope", "method": {"name": "the gap with temperature, starting from the crystal as relaxed in r²SCAN", "program": "VASP 6.6.1; our DFT code; the learned potential PET-OMAD; the learned potential PET-MAD; the learned potential PET-OMat", "settings": {"functional": "r2SCAN"}, "run_in": "r²SCAN", "by_quantity": ["band gap: r²SCAN's gap plus its shift to 300 K, by r²SCAN's harmonic phonons, and in part a learned potential's expansion of a structure that it relaxed and DFT didn't", "slope of the gap with temperature, zero-point shift of the gap: r²SCAN's harmonic phonons, and in part a learned potential's expansion of a structure that it relaxed and DFT didn't"], "in_general": "Second-order perturbation theory (Allen, Heine and Cardona, non-adiabatic) shifts the ground state's band edges by PBEsol's or r²SCAN's harmonic phonons, corrected for long polar waves. Thermal expansion comes from a learned potential, which relaxes the crystal itself, and its effect from the ground state's method. Anharmonicity, spin–orbit coupling and excitons are omitted. PBE's zero-point shifts mostly lie within 25% of measured ones (Miglio and others, 2020), and slopes are usually too gentle. A run that names no functional takes r²SCAN where the tool allows that for the crystal, and otherwise PBEsol. In our tests on 15 crystals, r²SCAN's zero-point shifts were 40% over measured ones at the median. PBEsol's shifts are ABINIT's or Quantum ESPRESSO 7.5's, with our own pseudopotentials. r²SCAN's are VASP's, from displaced supercells. Our scripts join the sums and work out α, the expansion, supercells' force constants and, outside ABINIT, the longest waves."}, "caution": "Some of these results are doubtful; see the notes after them.", "structure": {"cell": {"a": 5.835, "b": 7.374, "c": 8.109, "alpha": 105.35, "beta": 94.36, "gamma": 112.66}, "sites": [["Ba", "1a", 0.0008, 0.0003, 0.0003], ["Pd", "1a", 0.2191, 0.9977, 0.4747], ["I", "1a", 0.3011, 0.6928, 0.6898], ["I", "1a", 0.3075, 0.6432, 0.1739], ["I", "1a", 0.6111, 0.3441, 0.848], ["I", "1a", 0.6823, 0.308, 0.3425], ["O", "1a", 0.0326, 0.3955, 0.0943], ["O", "1a", 0.0801, 0.7809, 0.5928], ["O", "1a", 0.111, 0.7894, 0.2356], ["O", "1a", 0.1692, 0.697, 0.8862], ["O", "1a", 0.2919, 0.2109, 0.7066], ["O", "1a", 0.3401, 0.2131, 0.3528], ["O", "1a", 0.424, 0.6436, 0.3865], ["O", "1a", 0.483, 0.3109, 0.0417], ["O", "1a", 0.5765, 0.9396, 0.774], ["O", "1a", 0.6306, 0.6018, 0.8781], ["O", "1a", 0.688, 0.0639, 0.2283], ["O", "1a", 0.8121, 0.3393, 0.5637]], "relaxed_in": "r²SCAN", "starting_structure": "a measured one from the Crystallography Open Database"}, "values": {"zero-point_shift_of_the_gap_with_r²SCAN's_phonons_in_meV": -668, "shift_of_the_gap_at_300_K_from_the_static_crystal's_with_r²SCAN's_phonons_in_meV": -1126, "change_of_the_gap_with_temperature_near_300_K_with_r²SCAN's_phonons_in_meV/K": -2.024, "change_of_the_gap_with_temperature_near_300_K_at_a_fixed_lattice_with_r²SCAN's_phonons_in_meV/K": -1.96, "zero-point_shift_of_the_gap_at_a_fixed_lattice_with_r²SCAN's_phonons_in_meV": -665, "shift_of_the_gap_at_300_K_at_a_fixed_lattice_with_r²SCAN's_phonons_in_meV": -1109, "band_gap_at_300_K_with_r²SCAN's_phonons_in_eV": 1.22, "Fröhlich_coupling_α_of_the_more_strongly_coupled_carrier_with_r²SCAN's_phonons": 9.1}, "notes_on_the_results": {"notes": ["The gap with temperature, by the non-adiabatic theory of Allen, Heine and Cardona in VASP, with r²SCAN's electrons and harmonic phonons in the ground state's own cell. Relaxed again in this calculation, the atoms move by up to 0.03 Å. Between the ground state's band edges this calculation has a gap of 2.30 eV.", "At a fixed lattice, zero-point motion moves the valence edge (at the zone-boundary point k = (0, 0, 0.5)) by +305 meV and the conduction edge (at the zone-boundary point k = (0.5, 0, −0.5)) by −360, and so the gap by −665. At 300 K these are +500, −609 and −1109 meV.", "For comparison, the long-range field of polar phonons alone would bind a hole by 324 meV (α = 9.1, with ⟨√m⟩² = 8.6 electron masses), and an electron by 272 meV (α = 7.6, with ⟨√m⟩² = 6.1 electron masses). That is Fröhlich's αħω, with ε∞ = 3.9, ε₀ = 8.6 and a mean polar phonon of 36 meV. The Born charges and ε∞ are by perturbation theory in our DFT code, with r²SCAN.", "The phonons' mean energy is 41 meV. The atoms' root mean square displacements along one axis at 0 and 300 K are, in pm: O 6.7 and 13.5; Pd 3.7 and 9.7; I 3.8 and 10.2; Ba 4.1 and 11.5.", "The crystal distorts, or has imaginary modes at rest or under a slight strain, in the learned potential PET-OMAD, which relaxes the structure in place of DFT. The thermal expansion is by the quasi-harmonic approximation to first order, in the learned potential PET-MAD, on a structure that the potential relaxed and DFT didn't. Put on the ground state's own cell, it changes the volume by +0.73% at 0 K and +2.42% at 300 K, by which temperature it has changed a by +0.64%, b by +0.55% and c by +1.00%. In r²SCAN that moves the gap by −4 and −17 meV, with a slope of −0.063 meV/K near 300 K. A second learned potential, PET-OMat, gives its own expansion, likewise of a structure that it relaxed, by which the gap in r²SCAN moves by 0 and −5 meV, with a slope of −0.045 meV/K. Such potentials' expansions are typically 10 to 20% off measurement, and they often err on which axis expands more.", "In all, the gap lies −668 meV from the static crystal's at 0 K, and −1126 meV at 300 K. Near 300 K it changes by −2.024 meV/K: −1.960 by vibrations and −0.063 by expansion. With r²SCAN's static gap of 2.35 eV, that leaves 1.22 eV at 300 K.", "The phonons were calculated in one supercell, of 144 atoms and with one wave vector for its electrons, and interpolated to a mesh of 12×10×12, with a correction for longer polar waves. Halving that mesh moves the shifts at 0 and 300 K by 4 and 13 meV, and the slope by 0.06 meV/K. A hole couples so strongly that it may well trap itself, which this theory leaves out. An electron couples so strongly that it may well trap itself, which this theory leaves out. The sum's broadening, of 20 meV, makes the polar phonons' part of the slope a tenth or two too steep. The interpolation has the atoms' dipoles but not their quadrupoles, which overstates the piezoelectric coupling to sound, and can steepen the gap's fall by a few hundredths of a meV/K. Spin–orbit coupling is left out, which with I can change an edge and its shift.", "In a first supercell, of 72 atoms, a phonon branch came out imaginary or nearly so between the calculated wave vectors, so the run was repeated in one of 144 atoms, whose result this is. The first supercell's shifts at a fixed lattice, at 0 and 300 K, were −656 and −1225 meV, with a slope of −2.364 meV/K."], "on_the_method": {"caveats": ["The crystal distorts, or has imaginary modes at rest or under a slight strain, in the learned potential PET-OMAD, which relaxes the structure in place of DFT.", "A hole couples so strongly that it may well trap itself, which this theory leaves out. An electron couples so strongly that it may well trap itself, which this theory leaves out.", "In a first supercell, of 72 atoms, a phonon branch came out imaginary or nearly so between the calculated wave vectors, so the run was repeated in one of 144 atoms, whose result this is.", "A second learned potential, PET-OMat, gives its own expansion, likewise of a structure that it relaxed, by which the gap in r²SCAN moves by 0 and −5 meV, with a slope of −0.045 meV/K. Such potentials' expansions are typically 10 to 20% off measurement, and they often err on which axis expands more."]}}, "run_times": {"this_calculation": ["Our DFT code, r²SCAN single point, 8 runs (18 atoms): from 13 s (60 k-points) to 40 s (140 k-points) on 16 vCPUs, summing to 2.9 min.", "Our DFT code, r²SCAN DFPT permittivity and Born charges with their ground state (18 atoms, 60 k-points, further k-points of its own for the field's response): 40 s on 16 vCPUs (Intel Xeon).", "The learned potential PET-OMAD, relaxation (18 atoms): 19 s on 16 vCPUs (AMD EPYC).", "The learned potential PET-MAD, relaxation, and quasi-harmonic phonons in supercells (18-atom unit cell): 4.9 min on 16 vCPUs (AMD EPYC).", "Our DFT code, r²SCAN single point with band energies, 7 runs (18 atoms, 36 k-points, bands at 78 k-points): 11 to 24 s each on 16 vCPUs, summing to 1.8 min.", "The learned potential PET-OMat, relaxation, and quasi-harmonic phonons in supercells (18-atom unit cell): 3.5 min on 16 vCPUs (AMD EPYC)."]}}